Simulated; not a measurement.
{"formula": "GdAs", "space_group": "Fm-3m", "property": "relaxed structure and ground state", "method": {"name": "PBEsol", "program": "VASP 6.6.1", "in_general": "The crystal is relaxed with density functional theory in VASP, a plane-wave PAW code, using PBEsol, a GGA functional, with spin. DFT starts from a learned potential's guess (PET-MAD or PET-OMat) where that lies near the starting structure, and from the starting structure too where the guess goes far. A few collinear magnetic orders are tried wherever a moment survives, and the relaxation keeps the starting symmetry unless such an order lowers it. All this is at 0 K, for perfectly ordered crystals, without zero-point energy, spin–orbit coupling, a Hubbard U or long-range dispersion forces. VASP gives the energies, forces and stresses, and our own optimiser moves the atoms and the cell, with the stress corrected for the finite cutoff."}, "caution": "Some of these results are doubtful; see the notes after them.", "structure": {"cell": {"a": 5.806}, "sites": [["Gd", "4a", 0, 0, 0], ["As", "4b", 0.5, 0.5, 0.5]], "relaxed_in": "PBEsol", "starting_structure": "a measured one from the Crystallography Open Database", "before_relaxation": {"space_group": "Fm-3m", "cell": {"a": 5.854}, "sites": [["Gd", "4a", 0, 0, 0], ["As", "4b", 0.5, 0.5, 0.5]]}}, "values": {"volume_Å3_per_atom": 24.46, "density_g_per_cm3": 7.88, "formation_energy_eV_per_atom": -1.553, "band_gap_eV": 0.0, "magnetic_order": "ferromagnetic", "net_spin_moment_μB_per_formula_unit": 6.98, "largest_atomic_spin_moment_μB": 6.93}, "measured": ["Measured at an unlisted temperature: a = 5.854 Å (Wyckoff, Crystal Structures, volume 1, 1963; COD 9008637). The relaxed volume is 2.4% smaller."], "notes_on_the_results": {"notes": ["Relaxed GdAs: space group Fm-3m, 2 atoms in the primitive cell, 24.46 Å³ per atom, 7.88 g/cm³", "Neighbours: Gd has 6 As at 2.90 Å [GdAs₆ octahedron]. As has 6 Gd at 2.90 Å.", "Formation energy: −1.553 eV per atom, from hcp Gd (space group P6_3/mmc, antiferromagnetic in PBEsol, unlike the real metal) and grey As (space group R-3m).", "Magnetism: undecided, since the lowest states are too close to rank with confidence. One has opposed spins and no net moment, and the results here are for another, which is ferromagnetic, with a net moment of 6.98 μB per formula unit (μ₀M = 1.663 T). The moments within atomic spheres, whose radii are about 0.4 of each atom's shortest bond and so grow with it, are Gd 6.93, As −0.06 μB.", "This is the lowest state found from four collinear starts. On the structure relaxed from parallel spins, rougher runs with fewer k-points give the states these energies in meV per Gd, by the share of Gd–Gd pairs that are opposed: parallel, 0; half at 4.11 Å and all at 5.81 Å, +0.4; 2/3 at 4.11 Å and none at 5.81 Å, +0.6; 2/3 at 4.11 Å and 1/3 at 5.81 Å, +2.9. With each relaxed and with the full k-points, the best other state lies 1.3 meV per Gd higher.", "Band gap (PBEsol): none, so it is a metal. Its electrons could fill whole bands, but these overlap the next by at least 1.23 eV. The density of states at the Fermi level, averaged over about 0.1 eV, is 0.10 per eV per atom. Its spin polarisation is 36%, in favour of the majority spin."]}, "run_times": {"this_calculation": ["VASP, PBEsol single point, 7 runs (spin-polarised): from 12 s (2 atoms, 9×9×9 k-mesh, light settings) to 7.2 min (8 atoms, 864 k-points) on 16 vCPUs, summing to 11 min.", "The learned potential PET-OMat, finite-difference Hessian to precondition DFT's relaxation, 4 runs: from 7 s to 10 s (both of those: 2 atoms) on 4 vCPUs (AMD EPYC), summing to 33 s.", "VASP, PBEsol relaxation, 4 runs (spin-polarised, 3 steps): from 49 s (2 atoms, 1,024 k-points) to 6.8 min (4 atoms, 1,728 k-points) on 16 vCPUs, summing to 10 min.", "VASP, PBEsol single point with band energies (2 atoms, 3,456 k-points, bands at 96 k-points, spin-polarised): 30 s on 16 vCPUs (Intel Xeon).", "Together these used 5.9 vCPU-hours."]}}